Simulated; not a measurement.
{"formula": "Ba2Ti4O9F2", "space_group": "C2/m", "property": "spin–orbit splittings at the band edges", "method": {"name": "r²SCAN with spin–orbit coupling", "program": "dft", "known_error": "In our tests on 11 semiconductors with no atom heavier than tellurium, r²SCAN's split-off energies were typically 5% under the measured ones (in Carrier and Wei, arXiv:cond-mat/0403409), while its gaps are usually too narrow, and its spin splittings have had only one test against measurement (Sakano et al., arXiv:1205.3005)."}, "notes": ["The bands, and so the gap, were made self-consistent with spin–orbit coupling, with no atom moved.", "The crystal has an inversion, which with time reversal keeps every level twofold, so no band's spins are split.", "Coordinates of k are in the reciprocal axes of the conventional cell.", "The remaining notes are on the crystal's structure and ground state.", "The gap in r²SCAN is typically 20 to 30% too narrow, by our tests."], "values": {"r²SCAN_gap_without_the_coupling_eV": 2.92, "r²SCAN_gap_with_the_coupling_eV": 2.92, "valence_top_at": "zone-boundary point k = (0.5, 0.5, 0)", "conduction_bottom_at": "near k = (0.71, 0, −0.31)", "valence_spin_splitting_meV": 0, "valence_spin_splitting_coefficient_α_eV_Å": 0, "conduction_spin_splitting_meV": 0, "conduction_spin_splitting_coefficient_α_eV_Å": 0}, "structure": {"cell": {"a": 14.779, "b": 3.906, "c": 10.372, "beta": 133.64}, "sites": [["Ba", "4i", 0.4267, 0, 0.1461], ["Ti", "4i", 0.1182, 0, 0.5467], ["Ti", "4i", 0.1665, 0, 0.2333], ["O", "2a", 0, 0, 0], ["O", "4i", 0.0618, 0, 0.6602], ["O", "4i", 0.1194, 0, 0.35], ["O", "4i", 0.3045, 0, 0.7565], ["O", "4i", 0.3536, 0, 0.4359], ["F", "4i", 0.2154, 0, 0.0759]], "relaxed_in": "r²SCAN", "starting_structure": "a guess, made by putting other elements into another crystal's structure, and relaxing or resizing it with learned potentials"}, "ground_state": {"method": "r²SCAN", "program": "dft", "energy_above_hull_meV_per_atom": 2, "magnetic_order": "none"}, "notes_on_the_results": {"notes": ["Without the coupling, neither edge is a threefold level that lies clear of the other bands, so no split-off energy is given."]}, "run_times": {"this_property": ["r²SCAN+SOC single point with band energies (17 atoms, 48 k-points, with a search for the band edges over many further k-points): 16 s on 16 vCPUs (AMD EPYC)."]}}